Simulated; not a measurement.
{"formula": "Sc4Ni2RhGa", "space_group": "R-3m", "property": "optical response and colour of a metal", "method": {"name": "r²SCAN", "program": "dft", "known_error": "In our tests on 21 metals, its reflectance near 633 nm missed the measured one by 4 percentage points in the median, but by 19 to 28 in copper, TiN and AuAl₂, and in an earlier test by 38 in VN."}, "notes": ["The spectrum is that of independent particles, without local fields or spin–orbit coupling. The free electrons' damping isn't calculated, but taken as 0.1 eV. The transitions between bands are smeared by 0.1 eV, and their lifetimes, which would smooth peaks and dips, are left out.", "A reflectance is a flat surface's at normal incidence, and the colour is that of its mirror reflection in daylight. They and ε are means over polarisations. The film is free-standing and has that mean ε, and the sunlight is AM1.5G. The sphere is far smaller than the wavelength, and a value for a range is a mean over photon energy. The dip is the lowest clear local minimum from 390 to 750 nm, and its place is only rough.", "These are the figures of the magnetic order that is given, and can change much with that order. The plasma energy and colour can be far off if the moments are false.", "The lowest plasmon is taken as the first energy at which ε₁ rises through zero with an ε₂ under 2, or under 5 if that zero is sharp. The strongest peak of energy loss can lie far higher. Over 8 eV ε₁ often grazes zero, so the plasmon can be many eV wide, and another zero could have counted. Its energy hasn't been tested against measurement."], "caution": "The crystal's structure or ground state is in some doubt; see the notes after the results.", "values": {"unscreened_plasma_energy_of_free_electrons_eV": 2.89, "polarisation_of_plasmon_and_onset": "none, as they are those of the mean ε", "lowest_plasmon_eV": 13.54, "interband_onset_eV": null, "reflectance_percent": {"450 nm": 39, "550 nm": 38, "633 nm": 41, "650 nm": 42}, "permittivity_at_633_nm": {"ε1": 0.76, "ε2": 10}, "dip_in_reflectance": {"wavelength_nm": 420, "reflectance_percent": 37}, "interband_ε2": {"0.5 eV": 153, "0.75 eV": 46, "1 eV": 25, "1.25 eV": 14, "1.5 eV": 9.5, "2 eV": 10, "3 eV": 11, "5 eV": 10}, "colour_CIELAB": {"L*": 69, "a*": 2, "b*": 0, "C*": 2}, "sunlight_absorbed_by_an_opaque_piece_percent": 43, "daylight_through_a_10_nm_film_percent": 40, "width_of_hyperbolic_range_eV": 0.0, "absorption_of_a_small_sphere_in_water_um2_per_um3": {"400 to 700 nm": 18, "700 to 1350 nm": 9.1}, "mean_interband_ε2_from_800_to_2500_nm": 37}, "structure": {"cell": {"a": 4.546, "c": 22.371}, "sites": [["Sc", "6c", 0, 0, 0.1217], ["Sc", "6c", 0, 0, 0.3726], ["Ni", "6c", 0, 0, 0.2485], ["Rh", "3a", 0, 0, 0], ["Ga", "3b", 0, 0, 0.5]], "relaxed_in": "r²SCAN", "starting_structure": "a calculated one from the Alexandria database"}, "ground_state": {"method": "r²SCAN", "program": "dft", "energy_above_hull_meV_per_atom": 31, "magnetic_order": "antiferromagnetic"}, "notes_on_the_results": {"notes": ["The free electrons' plasma energy is 2.89 eV (2.8 across c and 3.0 along c). The mean ε₁ first rises through zero at 0.14 eV, but with an ε₂ of 358 that is too damped to count as a plasmon. The lowest zero that is sharp, or has little loss, is the plasmon at 13.54 eV.", "Up to 8 eV, the mean ε₂ of the transitions between bands has a local peak of 14 at 3.7 eV. It is already over 1 at 0.3 eV, the lowest energy that is looked at, so no onset is given. A clear window, in which it stays under 1 just above the plasmon, is looked for only where the plasmon lies under 5 eV.", "At 633 nm, depending on the polarisation, it reflects 39% across c and 45% along c, a contrast of 6 points.", "The absorption of a small sphere of it in water has no strong, clear peak between 0.5 and 5 eV, but rises to 50 μm² per μm³ by 5 eV. The sphere's plasmon needs ε₁ near −3.5 and a small ε₂.", "From 3.99 eV to 4.09 eV, ε₁ is negative for one polarisation and positive for another, and that is the widest of several such stretches. But to count as hyperbolic it has to be larger in size than ε₂ in both, and no such range is 0.05 eV wide. Within that stretch it comes nearest at 4.01 eV, where ε is −0.25 + 14i across c and 0.25 + 14i along c.", "The remaining notes are on the crystal's structure and ground state.", "Only some starts reach its moments, and DFT often gives such a metal moments that the real one lacks, so this one's may not be real."]}, "run_times": {"this_property": ["r²SCAN single point with independent-particle optics (8 atoms, 864 k-points, 132 bands, k·p interpolation between the k-points, spin-polarised): 97 s on 16 vCPUs (AMD EPYC)."]}}